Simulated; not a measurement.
{"formula": "NpPtSb", "space_group": "F-43m", "property": "effective masses", "method": {"name": "r²SCAN without spin–orbit coupling or phonons, as the bare bands' conductivity masses, averaged over each edge's carriers at 300 K", "program": "The DFT code and BoltzTraP2 26.3.1", "known_error": "We have no test on magnets or on f bands, whose masses depend strongly on the functional."}, "notes": ["The distance to the next band is the least at one k-point, among the states within 0.1 eV of the edge.", "The masses are averaged over magnetic domains.", "Spin–orbit coupling splits a degenerate valence top, and in our tests on nine cubic crystals made the holes' density-of-states mass 1.8 times lighter.", "The moments are held in their order, which a real crystal may have lost at 300 K. Another order, even of nearly the same energy, can halve or double a heavy mass.", "In reality an actinide's 5f bands are much changed by spin–orbit coupling and by correlation, which are left out, so the figures for any edge that is made of them are only a rough guide.", "The remaining notes are on the crystal's structure and ground state.", "A partly filled 5f shell has several states in r²SCAN, and a calculation can end in one that is up to 0.1 eV per atom above the lowest, with another gap and another ranking of the magnetic orders.", "The ground state's moments on neptunium are the spins alone, without the orbital moments that spin–orbit coupling brings. The real moments on neptunium, and their order, may be quite different, or they may vanish.", "With spin–orbit coupling a gap in r²SCAN is usually too narrow, so it needn't be nearer the real one than the gap without.", "r²SCAN can choose the wrong magnetic order, or give one to a crystal that really has none."], "caution": "Some of these results are doubtful; see the notes after them.", "structure": {"cell": {"a": 6.69}, "sites": [["Np", "4a", 0, 0, 0], ["Pt", "4c", 0.25, 0.25, 0.25], ["Sb", "4b", 0.5, 0.5, 0.5]], "relaxed_in": "r²SCAN", "starting_structure": "a calculated one from the Open Quantum Materials Database"}, "values": {"electron_mass_mₑ": 0.07, "electron_density_of_states_mass_mₑ": 0.055, "effective_density_of_conduction_states_at_300_K_per_cm3": 3.2e+17, "distance_to_the_next_conduction_band_of_its_spin_eV": 0.24, "hole_mass_mₑ": 0.37, "hole_density_of_states_mass_mₑ": 0.81, "effective_density_of_valence_states_at_300_K_per_cm3": 1.8e+19, "distance_to_the_next_valence_band_of_its_spin_eV": 0.0}, "ground_state": {"method": "r²SCAN", "program": "dft", "energy_above_hull_meV_per_atom": 0, "magnetic_order": "antiferromagnetic"}, "notes_on_the_results": {"notes": ["Spin–orbit coupling, which is left out, takes much of r²SCAN's gap, so the real masses may be far from these, and even several times lighter.", "Two bands of one spin meet at the valence top, to within 5 meV.", "The gap of these bands, 0.14 eV, is well under HSE06's, 0.54, so a light band's mass is probably too light.", "The magnetic cell is twice as large as the crystal's primitive cell. That folds the bands, so the next band can be the same one, brought from another wavevector.", "The remaining notes are on the crystal's structure and ground state.", "Without spin–orbit coupling, a narrow gap in r²SCAN of a compound of Sb, Te, Hg or Tl can be too wide as well as too narrow."]}, "run_times": {"this_property": ["r²SCAN single point with band energies, 6 runs (6 atoms, 1,372 k-points, spin-polarised): from 30 s (bands at 106 k-points) to 2.3 min (bands at 320 k-points) on 16 vCPUs, summing to 8.2 min.", "BoltzTraP2, band interpolation and Boltzmann transport (6 atoms, 10 bands, 514 irreducible k-points): 20 s on 4 vCPUs (AMD EPYC).", "Together these used 2.2 vCPU-hours."]}}